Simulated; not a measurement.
{"formula": "NaCrPuO6", "space_group": "P2_1/c", "property": "effective masses", "method": {"name": "r²SCAN without spin–orbit coupling or phonons, as the bare bands' conductivity masses, averaged over each edge's carriers at 300 K", "program": "The DFT code and BoltzTraP2 26.3.1"}, "notes": ["A carrier's mass is the harmonic mean over directions.", "The distance to the next band is the least at one k-point, among the states within 0.1 eV of the edge.", "The moments are held in their order, which a real crystal may have lost at 300 K. Another order, even of nearly the same energy, can halve or double a heavy mass.", "Values are capped at 50 mₑ. A heavier mass is only rough, and the interpolation's noise can make it far too light.", "In reality an actinide's 5f bands are much changed by spin–orbit coupling and by correlation, which are left out, so the figures for any edge that is made of them are only a rough guide.", "The remaining notes are on the crystal's structure and ground state.", "A partly filled 5f shell has several states in r²SCAN, and a calculation can end in one that is up to 0.1 eV per atom above the lowest, with another gap and another ranking of the magnetic orders. An order of the 5f electrons can distort a crystal far more here than it really does: in our tests it strained a cubic one by 3.5%.", "r²SCAN puts the filled 5f levels of plutonium too high and the empty ones too low, so the real gap may be much wider than r²SCAN's, as it was by 1.5 to 2 eV in our tests of three dioxides.", "With spin–orbit coupling a gap in r²SCAN is usually too narrow, so it needn't be nearer the real one than the gap without.", "r²SCAN can choose the wrong magnetic order, or give one to a crystal that really has none."], "caution": "Some of these results are doubtful; see the notes after them.", "structure": {"cell": {"a": 5.107, "b": 11.478, "c": 8.893, "beta": 97.49}, "sites": [["Na", "4e", 0.2197, 0.1898, 0.4927], ["Cr", "4e", 0.2912, 0.6704, 0.7187], ["Pu", "4e", 0.2707, 0.5741, 0.3354], ["O", "4e", 0.0205, 0.0564, 0.2986], ["O", "4e", 0.0894, 0.6141, 0.5785], ["O", "4e", 0.1235, 0.7194, 0.8501], ["O", "4e", 0.4252, 0.1063, 0.0429], ["O", "4e", 0.4271, 0.7095, 0.1622], ["O", "4e", 0.4734, 0.0805, 0.7075]], "relaxed_in": "r²SCAN", "starting_structure": "a calculated one from the Alexandria database"}, "values": {"electron_mass_mₑ": 19, "electron_masses_by_direction_mₑ": {"at 3° from a": 14, "along b": 20, "at 3° from the normal to the ab plane": 29}, "electron_density_of_states_mass_mₑ": 15, "effective_density_of_conduction_states_at_300_K_per_cm3": 1.5e+21, "distance_to_the_next_conduction_band_of_its_spin_eV": 0.0, "hole_mass_mₑ": "over 50", "hole_masses_by_direction_mₑ": {"along b": "over 50", "along c": "over 50", "normal to the bc plane": "over 50"}, "hole_density_of_states_mass_mₑ": 22, "effective_density_of_valence_states_at_300_K_per_cm3": 2.6e+21, "distance_to_the_next_valence_band_of_its_spin_eV": 0.0}, "ground_state": {"method": "r²SCAN", "program": "dft", "energy_above_hull_meV_per_atom": 12, "magnetic_order": "antiferromagnetic", "kind_of_order_is_decided_in_this_method": false}, "notes_on_the_results": {"notes": ["Holes: 57 mₑ along b, 130 along c and 3500 normal to the bc plane, with a harmonic mean of 120. Their density-of-states mass, with all bands and valleys, is 22.3 mₑ. At the edge's own wavevector, the next band of its spin lies 0.03 eV lower. Among the states within 0.1 eV of the edge, that vertical distance falls to zero.", "The gap of these bands, 1.12 eV, is well under HSE06's, 2.97, so their edges may be other states than the real ones, or have other shapes.", "The magnetic cell is twice as large as the crystal's primitive cell. That folds the bands, so the next band can be the same one, brought from another wavevector.", "The interpolation failed our checks on a uniform k-mesh of 60 points, so these masses are from one of 160, with any finer points near the band edges.", "The remaining notes are on the crystal's structure and ground state.", "The crystal's relaxation began in space group P-31c with 18 atoms in the primitive cell, and didn't keep that symmetry.", "The ground state's moments on plutonium are the spins alone, without the orbital moments that spin–orbit coupling brings. The real moments on plutonium, and their order, may be quite different, or they may vanish.", "The magnetic order is undecided, since a start with parallel spins from this structure ends lower.", "Against the structure on which the magnetic orders were first compared, the lowest one's relaxation strains the crystal by up to 17.6% and shifts atoms by up to 1.06 Å.", "Relaxed from the crystal's structure, a start with parallel spins ends as low or lower, so the magnetic order is in doubt.", "The ground state's band edges weren't searched for again with spin–orbit coupling, so its gap with that may be too wide."], "on_the_method": {"known_error": "We have no test on magnets or on bands as narrow as its electrons' and holes', whose masses depend strongly on the functional, and whose real carriers often hop as small polarons."}}, "run_times": {"this_property": ["r²SCAN single point with band energies, 16 runs (72 atoms, 48 k-points, spin-polarised): from 8.1 min (bands at 2 k-points) to 37 min (bands at 178 k-points) on 16 vCPUs, summing to 6.1 h.", "BoltzTraP2, band interpolation and Boltzmann transport, 2 runs (72 atoms, 56 bands): 11 s (36 irreducible k-points) and 11 s (628 irreducible k-points) on 4 vCPUs.", "Together these used 97 vCPU-hours."]}}